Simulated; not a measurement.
{"formula": "RbMnSn2Br8", "space_group": "P-1", "property": "Mössbauer parameters", "of": {"nucleus": "119Sn"}, "method": {"name": "r²SCAN+rVV10", "program": "dft", "known_error": "In our tests its isomer shifts missed 27 measured ones by 0.12 mm/s on average, and its splittings were typically a quarter off, and too large for tin(II)."}, "notes": ["The parameters are for atoms at rest. Velocities are for the γ ray of 23.87 keV. They are calculated without the U, on the structure and in the magnetic order that r²SCAN+U+rVV10 gave. The splitting has the sign of eQVzz, for the excited level's tabulated quadrupole moment Q of −132 mb (Stone, IAEA, INDC(NDS)-0833, 2021).", "The hyperfine field rests on the calculated magnetic order, leaves out its orbital and dipolar parts, and isn't given as a value. At Sb in Pd₂MnSb it was 15% too large (Phys. Rev. C 13, OSTI 7362589).", "The isomer shift is against CaSnO₃ or SnO₂, from the density at the nucleus by a straight line that is fitted to the measured shifts of 27 sites. How well it ranks similar crystals hasn't been tested.", "Spin–orbit coupling is left out, which can move the gradients at and beside Sn. In our tests it moved some heavy elements' by next to nothing, and Bi's in Bi₂Se₃ by over half.", "The gradients are those of the magnetic state, whose order, uneven filling of the orbitals or slight distortion can give a site a gradient or an asymmetry that the structure's symmetry forbids.", "The remaining notes are on the crystal's structure and ground state.", "r²SCAN+U+rVV10 can choose the wrong magnetic order, or give one to a crystal that really has none."], "caution": "The crystal's structure or ground state is in some doubt; see the notes after the results.", "values": {"sites": {"Sn": {"isomer_shift_mm_per_s": 3.52, "quadrupole_splitting_mm_per_s": 0.5, "Vzz_1e21_V_per_m2": -5.76, "asymmetry": 0.55, "Vzz_axis": "at 17° to its shortest bond (to Br)", "contact_hyperfine_field_T": null}}}, "structure": {"cell": {"a": 6.746, "b": 7.116, "c": 8.735, "alpha": 82.24, "beta": 70.75, "gamma": 90.67}, "sites": [["Rb", "1a", 0, 0, 0], ["Mn", "1b", 0, 0, 0.5], ["Sn", "2i", 0.4637, 0.3972, 0.2585], ["Br", "2i", 0.1482, 0.2837, 0.5852], ["Br", "2i", 0.2168, 0.7767, 0.6381], ["Br", "2i", 0.2261, 0.5591, 0.059], ["Br", "2i", 0.3484, 0.0533, 0.2118]], "relaxed_in": "r²SCAN+U+rVV10 (U = 1.7 eV on Mn)", "starting_structure": "a calculated one from the Alexandria database"}, "ground_state": {"method": "r²SCAN+U+rVV10", "program": "dft", "energy_above_hull_meV_per_atom": 124, "magnetic_order": "antiferromagnetic", "kind_of_order_is_decided_in_this_method": false}, "notes_on_the_results": {"notes": ["At Sn the calculation gives a contact hyperfine field of size 109.6 T.", "By Löwdin's projections, Sn's valence shell holds 1.82 s and 1.56 p electrons, of which the p orbital along the axis of Vzz holds 0.55 electrons, and the two across it 0.50 each on average. These counts move charge from anions to cations, so they compare only between sites with like neighbours, and to about 0.03 electron. In our tests an imbalance of under 0.2 electron followed the gradient poorly. In a few test crystals an s electron was worth about +3.6 mm/s of shift, and a p electron −0.4.", "The remaining notes are on the crystal's structure and ground state.", "The magnetic order is undecided, since the lowest states are too close to rank with confidence.", "The electrons with a U may settle in several states, and this is the lowest that a search found in this cell.", "The ground state's Fermi level lies about 0.3 eV below a gap of about 2.8 eV, with 2 holes between them for every 24 atoms.", "The crystal comes out as a metal with its U, which suits insulators: a U favours moments, and an order of charges or orbitals that would open a gap can be missed."]}, "run_times": {"this_property": ["r²SCAN+rVV10 single point, 3 runs (24 atoms, spin-polarised): from 65 s (18 k-points) to 8.3 min (120 k-points) on 16 vCPUs (Intel Xeon), summing to 15 min.", "r²SCAN+rVV10 single point with electric field gradients, 2 runs (24 atoms, spin-polarised): 3.6 min (120 k-points) and 18 min (288 k-points) on 16 vCPUs (Intel Xeon).", "Together these used 9.7 vCPU-hours."]}}